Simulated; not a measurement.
{"step": "SiHCl2* → SiCl2* + H*", "face": "ScSi(010)", "about": "Part of a network of reactions for the thermal atomic layer deposition of ScSi on itself. The slab was cut from the crystal at rev-vdW-DF2's lattice (a = 3.975, b = 9.870, c = 3.658 Å), and is 7.6 Å thick, with its lowest 50% of atoms held and Sc and Si outermost. In rev-vdW-DF2 it had the lowest surface energy of 26 endings of 9 low-index faces that aren't polar, each in its smallest cell, at chemical potentials midway between those of the film's equilibria with its two neighbouring solids. In rev-vdW-DF2's tests of this slab with Cl, CO and an adatom, a finer k-mesh than the energies' moved an energy of adsorption by up to 0.01 eV (0.6%), a wider cell (where the site was the same) by 0.007 eV (0.3%), and more held layers by 0.02 eV (1.1%), where the percentages are of those energies' mean size. Its low work function can bring the program's warning of density in the vacuum, but 7.5 Å more vacuum moved the energies of HN(CH₃)₂, CH₃ and Br by at most 0.001 eV (0.1% of their binding).", "method": "Plane-wave PAW DFT in our DFT code. rev-vdW-DF2 made the structures and vibrations, from starts that learned potentials proposed, and r²SCAN+rVV10, optB88-vdW and RPBE are single points on those structures. optB88-vdW is close kin to rev-vdW-DF2, so their agreement shows little, and RPBE has no dispersion, so it binds large fragments too weakly. A star marks what is adsorbed. Each fragment is alone in its cell on a clean face, where a film that grows is crowded and rough. Energies are electronic, with no zero-point energy unless they say so. The slab is Sc32Si32, with its lowest 32 atoms held, in a cell of 1.16 nm² by 25 Å, with a dipole correction. Its k-mesh is 2×2 shifted for structures and 3×3 for energies, which are extrapolated from a Gaussian smearing of 0.2 eV. Each energy had a search for lower electronic states. rev-vdW-DF2's also tested for a magnet, and the other methods have spin only where it found one. Wavenumbers are with the slab held still, so by the reduced mass the stretch of a bond to one of its atoms is too low, by up to about half where that atom is much the lighter. Reactants and products are each at their lowest found, and apart, from runs that aren't among those timed here. Atoms count as bonded within 1.22 times the sum of their covalent radii plus 0.1 Å, and hollows of different stacking aren't told apart.", "search": "The learned potential PET-MAD began 36 scans and 80 guesses with the bonds half made, and refined the lowest. Another learned potential climbed from 32 copies of the lowest tops. DFT tried 3 of the lowest paths, and a lower one may exist. Moves between sites and conformers are taken to be faster than the step. One calculator jumped between all these structures, which is the likely cause of any warning on its trajectory's energy.", "known_errors": ["Against 15 barriers of small molecules on Ru, Rh, Ir and NiAl, derived from measurements (three are those of functionals that match molecular beams, one of them RPBE), the mean absolute error was 0.41 eV (46% of the mean size) in rev-vdW-DF2, 0.50 (55%) in r²SCAN+rVV10, 0.35 (39%) in optB88-vdW and 0.16 (18%) in RPBE. On average rev-vdW-DF2 put the 7 from the gas 0.56 eV (77%) too low, the 5 splittings on the surface 0.29 eV (31%) too low and the 3 recombinations 0.28 eV (22%) too high. In rev-vdW-DF2, 29 differences between them of over 0.2 eV (0.87 on average) were 58% off, and 86% had the right sign. So rev-vdW-DF2 missed our pass mark (0.2 eV and 25%, with differences under 50% off and 85% right in sign). RPBE met it. Trends between faces are barely tested. No measured case had a halogen, a precursor or a large ligand, or was on Mo or a silicide.", "A random 162 steps were searched again on PET-MAD alone, about three times as hard and from another seed. In rev-vdW-DF2 its top was over 0.1 eV lower (about 14% of a typical barrier) in 24, and that much higher in 11. Only 10 of the lower ones were converged saddles that lead to the products, and those were at most 0.5 eV lower.", "As a test of the program alone, VASP made r²SCAN+rVV10 single points on the same structures for 1099 steps of smaller fragments without spin. Its barriers differed from our DFT code's by a mean 0.004 eV (0.6% of their mean size), and by at most 0.03."], "outcome": "On the lowest proposed path DFT couldn't converge this step's saddle, so the barrier is only an estimate, which may be too high or too low. The top is no stationary point: DFT relaxed it with its reacting coordinates held where PET-MAD's path was highest, and with springs on any other bond within the adsorbate that was about to part. Its distances from the slab were held too, as a first relaxation slid away from that point or was otherwise unsound. ", "in_rev-vdW-DF2": {"apart": {"SiCl2*": "Cl to 2 Sc (×2); Si to 4 Sc and 1 Si", "H*": "H to 2 Sc"}, "at_the_top": {"bonds_to_the_slab_Å": {"Cl1–Sc(s)": [2.74], "Si2–Si(s)": [2.33], "Si2–Sc(s)": [2.56, 2.7], "H3–Sc(s)": [2.19], "Cl4–Sc(s)": [2.88, 2.94]}, "own_bonds_Å": {"Cl1–Si2": 2.59, "Si2–H3": 1.54, "Si2–Cl4": 2.35}, "bader_charge_e": -1.38, "bader_charges_e": {"Cl1": -0.69, "Si2": 0.75, "H3": -0.69, "Cl4": -0.74}, "work_function_eV": {"clean": 2.93, "with_it": 4.01}, "d_band_centre_of_the_bonded_atoms_when_clean_eV": 1.38, "largest_move_of_a_slab_atom_Å": 0.31, "wavenumbers_cm-1": "84i 19i 58 70 129 148 210 233 320 440 831 1806"}}, "notes": ["SiHCl2* has no energy, as it relaxed to SiH* + 2 Cl*.", "Past the top further bonds part, to give 2 Cl* + H* + Si*, so the path doesn't end at the equation's products, and any backward rate follows only from detailed balance."], "run_times": ["a search for a fragment's poses with the learned potential PET-MAD (68 atoms): 449 s on 16 vCPUs (Intel Xeon).", "a search for a step's saddles with the learned potential PET-MAD (68 atoms): 1,781 s on 16 vCPUs (Intel Xeon).", "rev-vdW-DF2 search for a saddle and its ends in our DFT code, with the learned potential PET-MAD choosing the steps (68 atoms): 4,474 s on 16 vCPUs (Intel Xeon).", "rev-vdW-DF2 relaxation of a slab in our DFT code (64 atoms): 66 s on 16 vCPUs (Intel Xeon).", "rev-vdW-DF2 single point on a slab in our DFT code, with a search for lower electronic states, 3 runs (64 to 68 atoms): 26 to 242 s each on 16 vCPUs (AMD EPYC, Intel Xeon).", "r²SCAN+rVV10 single point on a slab in our DFT code, with a search for lower electronic states, 2 runs (64 to 68 atoms): 99 to 157 s each on 16 vCPUs (AMD EPYC, Intel Xeon).", "optB88-vdW single point on a slab in our DFT code, with a search for lower electronic states, 2 runs (64 to 68 atoms): 34 to 40 s each on 16 vCPUs (AMD EPYC).", "RPBE single point on a slab in our DFT code, with a search for lower electronic states, 2 runs (64 to 68 atoms): 41 to 48 s each on 16 vCPUs (AMD EPYC, Intel Xeon).", "searches for saddles and their ends with a learned potential, and not DFT (68 atoms): 25 s on one shared H100.", "rev-vdW-DF2 relaxation of a held top in our DFT code, with the learned potential PET-MAD choosing the steps (68 atoms): 213 s on 16 vCPUs (Intel Xeon).", "rev-vdW-DF2 force constants of an adsorbate by finite differences in our DFT code (68 atoms): 422 s on 16 vCPUs (Intel Xeon)."]}